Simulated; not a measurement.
{"formula": "BaZrGeO5", "space_group": "C2/c", "property": "electronic permittivity and Born charges", "method": {"name": "HSE06 perturbation theory, with the ions held, on the structure from r²SCAN", "program": "dft", "known_error": "In our tests of HSE06 on 19 crystals without moments, the electronic permittivity was typically 2% from the measured one, and at worst 35% too low."}, "notes": ["The indices and the reflectance, at normal incidence, hold well below the gap and above the vibrations, and the polarisability is by Clausius and Mossotti's relation. A single permittivity is a mean over directions, and the single index and the reflectance follow from the mean electronic permittivity. The principal indices are listed lowest first, and the birefringence is their spread.", "Tensors have x along a and y in the plane of a and b, and a Born tensor is that of the atom at its site's listed position, with a row for each direction of the field. An element's sites are numbered in the structure's order.", "The structure's stability wasn't tested in HSE06.", "The remaining notes are on the crystal's structure and ground state.", "The gap in r²SCAN is typically 20 to 30% too narrow, by our tests."], "values": {"electronic_permittivity": 3.51, "refractive_index": 1.87, "principal_refractive_indices": [1.834, 1.884, 1.904], "birefringence": 0.07, "reflectance_below_the_gap": 0.093, "electronic_polarisability_Å3_per_formula_unit": 13.1, "electronic_permittivity_tensor": [[3.37, 0, -0.05], [0, 3.55, 0], [-0.05, 0, 3.62]], "born_charges_e": [{"site": "Ba", "mean": 2.67, "tensor": [[2.62, 0, 0.17], [0, 3.02, 0], [0.15, 0, 2.37]]}, {"site": "Zr", "mean": 5.64, "tensor": [[5.14, 0.31, -0.72], [0.4, 5.16, 0.28], [-0.15, 0.65, 6.63]]}, {"site": "Ge", "mean": 3.53, "tensor": [[3.36, 0, 0.38], [0, 3.86, 0], [-0.14, 0, 3.37]]}, {"site": "O1", "mean": -2.88, "tensor": [[-1.84, 0, 1.46], [0, -2.18, 0], [1.35, 0, -4.63]]}, {"site": "O2", "mean": -2.23, "tensor": [[-1.93, 0.32, 0.17], [0.22, -2.73, -0.66], [0.17, -0.68, -2.02]]}, {"site": "O3", "mean": -2.25, "tensor": [[-2.71, -0.66, -0.81], [-0.7, -2.2, -0.34], [-0.78, -0.37, -1.84]]}]}, "structure": {"cell": {"a": 7.156, "b": 9.597, "c": 7.636, "beta": 113.46}, "sites": [["Ba", "4e", 0, 0.332, 0.25], ["Zr", "4a", 0, 0, 0], ["Ge", "4e", 0, 0.687, 0.25], ["O", "4e", 0, 0.0661, 0.25], ["O", "8f", 0.0914, 0.207, 0.6117], ["O", "8f", 0.1903, 0.425, 0.9054]], "relaxed_in": "r²SCAN", "starting_structure": "a calculated one from the Alexandria database"}, "ground_state": {"method": "r²SCAN", "program": "dft", "energy_above_hull_meV_per_atom": 13, "magnetic_order": "none"}, "run_times": {"this_property": ["HSE06 single point (16 atoms, 12 k-points): 11 s on 16 vCPUs (AMD EPYC).", "HSE06 DFPT permittivity and Born charges with their ground state (16 atoms, 12 k-points, further k-points of its own for the field's response): 50 s on 16 vCPUs (AMD EPYC).", "Together these used 16 vCPU-minutes."]}}